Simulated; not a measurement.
{"formula": "PrN", "space_group": "Fm-3m", "property": "effective masses", "method": {"name": "r²SCAN without spin–orbit coupling or phonons, as the bare bands' conductivity masses, averaged over each edge's carriers at 300 K", "program": "Our DFT code and BoltzTraP2 26.3.1", "known_error": "Our tests don't cover masses that fail their checks, or that are from a gap under 0.1 eV."}, "notes": ["Carrier masses, by BoltzTraP2 on our DFT code's bands in r²SCAN without spin–orbit coupling, whose gap is 0.10 eV. They are averaged over the carriers in all of a band edge's valleys at 300 K, with one relaxation time. The figures in these notes are only a guide, and aren't given as values.", "The remaining notes are on the crystal's structure and ground state.", "Pr is calculated as trivalent, with its 4f electrons held in the core, so their moment and levels are left out. Its PAW file is pslibrary's, regenerated with an added f projector that was set by agreement with VASP."], "caution": "Some of these results are doubtful; see the notes after them.", "structure": {"cell": {"a": 5.216}, "sites": [["Pr", "4a", 0, 0, 0], ["N", "4b", 0.5, 0.5, 0.5]], "relaxed_in": "r²SCAN", "starting_structure": "a measured one from the Crystallography Open Database"}, "values": {"electron_mass_mₑ": null, "hole_mass_mₑ": null}, "ground_state": {"method": "r²SCAN", "program": "our DFT code", "energy_above_hull_meV_per_atom": 0, "magnetic_order_without_4f_moments": "none"}, "notes_on_the_results": {"notes": ["Electrons, whose edge lies at X: 0.10 mₑ in all directions. Their density-of-states mass, with all bands and valleys, is 0.33 mₑ. At the edge's own wavevector, the next band lies 6.50 eV higher. Among the states within 0.1 eV of the edge, that vertical distance falls to about 6.34 eV.", "Holes, whose edge lies at Γ: 0.41 mₑ in all directions. Their density-of-states mass, with all bands and valleys, is 1.39 mₑ. Three bands meet at the edge.", "With a gap under 0.1 eV the masses are unsure, since a slight error in the levels could close it, or change a light mass greatly.", "The remaining notes are on the crystal's structure and ground state.", "In r²SCAN, a gap as narrow as this crystal's is often half the real one, or less."]}, "run_times": {"this_property": ["Our DFT code, r²SCAN single point with band energies, 6 runs (2 atoms, 11×11×11 k-mesh): from 4 s (bands at 56 k-points) to 6 s (bands at 320 k-points) on 4 vCPUs (AMD EPYC), summing to 29 s.", "BoltzTraP2, band interpolation and Boltzmann transport (2 atoms, 4 bands, 593 irreducible k-points): 70 s on 4 vCPUs (AMD EPYC).", "Together these used 6.6 vCPU-minutes."]}}